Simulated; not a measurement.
{"formula": "NaYbCl4", "space_group": "P2/c", "property": "electric field gradients and quadrupole couplings", "method": {"name": "r²SCAN+rVV10", "program": "dft", "known_error": "In our tests on 74 crystals, none a known magnet or with a U, 83 quadrupole couplings lay typically 10% from the measured ones, but small ones can be far off, and in four salts with nearly degenerate d orbitals Fe's Mössbauer splittings were mostly 1.6 to 3 times too large."}, "notes": ["The gradients are for atoms at rest. Vzz is the tensor's principal value of largest size. A coupling is the size of eQVzz/h, for the isotope's tabulated quadrupole moment Q (Stone, IAEA, INDC(NDS)-0833, 2021). A site's number counts its element's sites in the structure's order.", "Spin–orbit coupling is left out, which can move the gradients at and beside Yb. In our tests it moved some heavy elements' by next to nothing, and Bi's in Bi₂Se₃ by over half.", "The gradients are those of the magnetic state, whose order, uneven filling of the orbitals or slight distortion can give a site a gradient or an asymmetry that the structure's symmetry forbids. Where it makes a site's atoms differ, the largest is given. An NQR line leaves out the hyperfine field of that order, which would split it.", "The remaining notes are on the crystal's structure and ground state.", "r²SCAN binds trivalent Yb too weakly, by about 0.6 eV for each Yb atom beyond its usual error, and divalent YbCl₂ by 0.4, in our tests against measurement. It also puts Yb's filled 4f levels too high, which narrows the gap of a compound of divalent Yb or closes it.", "Beside the open 4f shell of trivalent Ce, Eu or Yb, the gap in r²SCAN+rVV10 usually opens at the 4f levels, and was 4 to 8 times too narrow in our tests on five oxides.", "r²SCAN+rVV10 can choose the wrong magnetic order, or give one to a crystal that really has none."], "caution": "The crystal's structure or ground state is in some doubt; see the notes after the results.", "values": {"sites": {"Na": {"Vzz_1e21_V_per_m2": -0.39, "asymmetry": 0.1, "isotope": "23Na", "quadrupole_coupling_size_MHz": 0.97, "highest_NQR_line_MHz": 0.486}, "Yb": {"Vzz_1e21_V_per_m2": null}, "Cl1": {"Vzz_1e21_V_per_m2": 4.83, "asymmetry": 0.17, "Vzz_axis": "at 13° to its shortest bond (to Yb)", "isotope": "35Cl", "quadrupole_coupling_size_MHz": 9.55, "highest_NQR_line_MHz": 4.79}, "Cl2": {"Vzz_1e21_V_per_m2": -5.53, "asymmetry": 0.13, "Vzz_axis": "at 89° to its shortest bond (to Yb)", "isotope": "35Cl", "quadrupole_coupling_size_MHz": 10.9, "highest_NQR_line_MHz": 5.48}}}, "structure": {"cell": {"a": 6.115, "b": 7.608, "c": 6.719, "beta": 91.77}, "sites": [["Na", "2e", 0, 0.1414, 0.25], ["Yb", "2f", 0.5, 0.6507, 0.25], ["Cl", "4g", 0.2483, 0.1239, 0.5919], ["Cl", "4g", 0.2695, 0.393, 0.07]], "relaxed_in": "r²SCAN+rVV10", "starting_structure": "a guess, made by putting other elements into another crystal's structure, and relaxing or resizing it with learned potentials"}, "ground_state": {"method": "r²SCAN+rVV10", "program": "dft", "energy_above_hull_meV_per_atom": 0, "magnetic_order": "antiferromagnetic", "kind_of_order_is_decided_in_this_method": false}, "notes_on_the_results": {"notes": ["In 10²¹ V/m², Vzz comes out as −3.97 (asymmetry 0.41) at Yb. That isn't given as a value, since the f shell may be partly filled, and this calculation can't be relied on for which of its orbitals are filled.", "By Löwdin's projections, Cl1's p orbital along the axis of Vzz holds 1.81 electrons, and the two across it 1.86 each on average; Cl2's p orbital along the axis of Vzz holds 1.85 electrons, and the two across it 1.80 each on average. These counts move charge from anions to cations, so they compare only between sites with like neighbours, and to about 0.03 electron. In our tests an imbalance of under 0.2 electron followed the gradient poorly.", "The remaining notes are on the crystal's structure and ground state.", "The magnetic order is undecided, since the states that were compared may fill their orbitals differently.", "Against the structure on which the magnetic orders were first compared, the lowest one's relaxation strains the crystal by up to 2.0% and shifts atoms by up to 0.04 Å."]}, "run_times": {"this_property": ["r²SCAN+rVV10 single point with electric field gradients (24 atoms, 64 k-points, spin-polarised): 5.3 min on 16 vCPUs (Intel Xeon).", "r²SCAN+rVV10 single point (24 atoms, 64 k-points, spin-polarised): 3.6 min on 16 vCPUs (Intel Xeon).", "Together these used 2.4 vCPU-hours."]}}